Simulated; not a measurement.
{"formula": "Hf2RhZn", "space_group": "P4/mmm", "property": "relaxed structure and formation energy", "method": {"name": "r²SCAN", "program": "dft", "known_error": "On alloys and other crystals with few anions or none in our tests, it missed measured formation enthalpies by 0.05 eV per atom and volumes by 1.5% on average. Its competing phases and elements may have used any of our builds. Put on one zero, their energies agreed within 0.13 meV per atom in nine of ten, but about one magnetic run in fifty ended in another state."}, "notes": ["A learned potential took the relaxation's first steps, and DFT finished it. No distortion of lower symmetry was looked for, except any that an order of spins or orbitals brings, so the crystal may be unstable against one.", "The values with spin–orbit coupling rest on a further run, with no atom moved. All the others leave it out.", "The hull is built from a list of measured and predicted phases of these elements, in the same method. Most of those were relaxed by a learned potential and then loosely by DFT, which in a few left the potential's cell as it was.", "In our tests the cohesive energies of 22 transition metals missed by 0.4 eV per atom on average, and a compound carries its elements' errors in proportion.", "The states at the Fermi level are averaged over about 0.1 eV.", "The formation energy is relative to hcp Hf, fcc Rh and hcp Zn.", "Our list of phases has no other structure of this formula, so none was compared."], "values": {"formation_energy_eV_per_atom": -0.531, "energy_above_hull_meV_per_atom": 65, "cohesive_energy_eV_per_atom": 5.44, "band_gap_eV": 0.0, "states_at_fermi_level_per_eV_per_atom": 0.59, "unenhanced_sommerfeld_coefficient_mJ_per_K2_per_mol_of_atoms": 1.4, "density_g_per_cm3": 12.46, "volume_Å3_per_atom": 17.5, "magnetic_order": "none", "formation_energy_with_spin_orbit_eV_per_atom": -0.535, "band_gap_with_spin_orbit_eV": 0.0, "states_at_fermi_level_with_spin_orbit_per_eV_per_atom": 0.59, "dimensions_of_bonding": 3, "is_polar": false, "nearest_neighbours_Å": {"Hf–Rh": 2.83, "Hf–Zn": 2.83}, "neighbours": {"Hf": "4 Rh at 2.83 Å, 4 Zn at 2.83 Å and 6 Hf (4 at 3.25 and 2 at 3.31 Å)", "Rh": "8 Hf at 2.83 Å, 4 Zn at 3.25 Å and 2 Rh at 3.31 Å", "Zn": "8 Hf at 2.83 Å, 4 Rh at 3.25 Å and 2 Zn at 3.31 Å"}, "lowest_mixture_of_other_formulas": [{"formula": "HfRh", "space_group": "Cmcm", "share_of_atoms": 0.5, "formation_energy_eV_per_atom": -0.946, "structure_is_by_analogy": true}, {"formula": "Hf6Zn7", "space_group": "R-3m", "share_of_atoms": 0.406, "formation_energy_eV_per_atom": -0.256, "structure_is_from": "OQMD"}, {"formula": "Hf2Zn", "space_group": "I4/mmm", "share_of_atoms": 0.094, "formation_energy_eV_per_atom": -0.202, "structure_is_from": "the Materials Project"}], "energy_above_that_mixture_meV_per_atom": 65}, "structure": {"cell": {"a": 4.599, "c": 3.31}, "sites": [["Hf", "2e", 0, 0.5, 0.5], ["Rh", "1a", 0, 0, 0], ["Zn", "1c", 0.5, 0.5, 0]], "relaxed_in": "r²SCAN", "before_relaxation": {"source": "a calculated one from the Alexandria database", "space_group": "P4/mmm", "cell": {"a": 4.626, "c": 3.322}, "sites": [["Hf", "2e", 0, 0.5, 0.5], ["Rh", "1a", 0, 0, 0], ["Zn", "1c", 0.5, 0.5, 0]]}}, "notes_on_the_results": {"notes": ["No lower state came from starting with parallel or opposed spins."]}, "run_times": {"relaxation_and_ground_state": ["The learned potential PET-MAD, first guess at the structure, which DFT may not use (4 atoms): 9 s on 4 vCPUs (AMD EPYC).", "r²SCAN single point, 10 runs: from 4 s (4 atoms, 512 k-points, light settings) to 20 s (8 atoms, 256 k-points, spin-polarised, light settings) on 4 vCPUs, summing to 99 s.", "r²SCAN relaxation (4 atoms, 504 k-points, 6 steps): 10 s on 4 vCPUs (AMD EPYC).", "r²SCAN relaxation (4 atoms, 2,800 k-points, 5 steps): 10 s on 16 vCPUs (Intel Xeon).", "r²SCAN single point with band energies (4 atoms, 576 k-points, bands at 282 k-points): 9 s on 4 vCPUs (AMD EPYC).", "r²SCAN single point with density of states (4 atoms, 2,000 k-points): 18 s on 4 vCPUs (AMD EPYC).", "r²SCAN+SOC single point with density of states (4 atoms, 2,000 k-points): 13 s on 16 vCPUs (AMD EPYC).", "Together these used 16 vCPU-minutes."]}}